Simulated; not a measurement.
{"formula": "RbLiThTe3", "space_group": "Cmcm", "property": "orbital make-up of the electronic states", "method": {"name": "r²SCAN+rVV10, with Löwdin's projections of the states", "program": "our DFT code", "known_error": "In our tests on 61 crystals, our DFT code and VASP agreed within 0.05 eV on a centre and 1 point on a share nine times in ten, but another choice of orbitals often changes a share by 10 to 60% of itself, and typically moves a centre by 0.1 eV, or by 0.3 for an early metal's d and 0.7 for a metal's p."}, "notes": ["Our DFT code projects the states on free atoms' orbitals, made orthogonal by Löwdin's method, and our own script averages over energy, so counts and shares are approximate.", "A shell's centre is the mean energy of the middle 80% of its filled states, over all its element's atoms, and its marks are the means around their 10% and 90% points. Its count includes its share of the bonds, so a formally empty shell has one too.", "Energies are from the valence-band top, and states are counted down to −12 eV, or −17 for Rb 4p, Th 6d, Te 5s and Te 5p. A shell may have gaps between its marks, so its centre is a mean and needn't be a level. Weight in a distant band can pull a mark far out, and the centre too.", "The shares of the highest filled and the lowest empty state are means over any states that are degenerate with them. Those within 0.3 eV can differ, since a flatter band nearby can outweigh that state.", "In reality the 5f states of Th are much changed by spin–orbit coupling and by correlation, which are left out, so their figures are only a rough guide.", "The rest of the states lies in shells that aren't named, such as most elements' outer s, or in no orbital, as between the atoms. Most metals' empty p shells aren't projected on, so their neighbours' counts and shares take in part of that weight.", "The d shell of Th is wide enough to take in part of the neighbours' states, so its weight in the filled states can be too high.", "The f shell of Th is empty in the free atom, so its count is mixed in from other states, and its weight in the filled states depends much on the projection.", "r²SCAN puts the empty f levels of Th too low, so their share of the lowest empty states can be too high.", "These states are calculated without spin–orbit coupling, which would split Rb 4p, Te 5p, Th 5f and Th 6d.", "The remaining notes are on the crystal's structure and ground state.", "The gap in r²SCAN+rVV10 is typically 20 to 30% too narrow, by our tests.", "With spin–orbit coupling a gap in r²SCAN+rVV10 is usually too narrow, so it needn't be nearer the real one than the gap without."], "values": {"filled_shells": {"Rb 4p": {"electrons_per_atom": 6.0, "centre_eV": -10.58, "lower_mark_eV": -10.7, "upper_mark_eV": -10.2}, "Th 6d": {"electrons_per_atom": 2.4, "centre_eV": null, "lower_mark_eV": null, "upper_mark_eV": -0.9}, "Th 5f": {"electrons_per_atom": 0.6, "centre_eV": -0.66, "lower_mark_eV": -2.8, "upper_mark_eV": -0.1}, "Te 5s": {"electrons_per_atom": 1.7, "centre_eV": -9.63, "lower_mark_eV": -10.2, "upper_mark_eV": -8.9}, "Te 5p": {"electrons_per_atom": 4.7, "centre_eV": -1.23, "lower_mark_eV": -2.4, "upper_mark_eV": -0.3}}, "shares_within_0.3_eV_of_the_valence_band_top_percent": {"Te 5p": 86, "Th 5f": 10, "Th 6d": 2, "the rest": 2}, "shares_within_0.3_eV_of_the_conduction_band_bottom_percent": {"Th 6d": 75, "Te 5p": 7, "Th 5f": 6, "Te 5s": 1, "the rest": 11}, "shares_of_the_highest_filled_state_percent": {"Te 5p": 83, "Th 5f": 15, "the rest": 2}, "shares_of_the_lowest_empty_state_percent": {"Th 6d": 74, "Te 5p": 7, "Te 5s": 1, "the rest": 18}}, "structure": {"cell": {"a": 4.582, "b": 15.536, "c": 11.92}, "sites": [["Rb", "4c", 0, 0.2553, 0.25], ["Li", "4c", 0, 0.5376, 0.25], ["Th", "4a", 0, 0, 0], ["Te", "4c", 0, 0.938, 0.25], ["Te", "8f", 0, 0.3681, 0.5541]], "relaxed_in": "r²SCAN+rVV10", "starting_structure": "a calculated one from the Open Quantum Materials Database"}, "ground_state": {"method": "r²SCAN+rVV10", "program": "our DFT code", "energy_above_hull_meV_per_atom": 0, "magnetic_order": "none"}, "notes_on_the_results": {"notes": ["Part of Th 6d lies far down, among the s bands, which pull its lower mark down to −8.6 eV, and can pull its centre too, which comes out at −2.33 eV, so neither is given as a value.", "The highest energy at which Rb 4p holds most of the states is −10.47 eV, and the next band begins 0.10 eV above that."]}, "run_times": {"this_property": ["Our DFT code, r²SCAN+rVV10 single point with density of states (12 atoms, 108 k-points, 845-point k-mesh for the density of states): 28 s on 16 vCPUs (AMD EPYC)."]}}